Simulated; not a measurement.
{"formula": "Na2Li2CoTeO6", "space_group": "C2", "property": "refractive index and optical absorption", "method": {"name": "r²SCAN+U by independent particles, moved to HSE06's gap, without excitons, local fields, phonons or spin–orbit coupling", "program": "dft", "known_error": "We have no test on magnets, and in our tests on 54 other crystals with direct gaps over 1.2 eV, it missed the refractive index measured below the gap by 3% on average."}, "notes": ["In a magnet one shift for all transitions is crude, and those within an ion's own shell, which colour many such crystals, are missing. If p, d or f levels of Te form a band edge, spin–orbit coupling mixes them, which can brighten a weak or forbidden transition, though not one that parity forbids, and can shrink the spread between polarisations.", "The onsets share the error of HSE06's gap. In our tests on 44 magnetic insulators of 3d metals, HSE06 missed the measured gap, mostly an edge of absorption, by 0.7 eV on average, and was usually too wide.", "The remaining notes are on the crystal's structure and ground state.", "In our tests on oxides, the gap in r²SCAN with a U missed measured ones by 0.5 eV on average, and was about as often too wide as too narrow.", "r²SCAN+U can choose the wrong magnetic order, or give one to a crystal that really has none."], "caution": "The crystal's structure or ground state is in some doubt; see the notes after the results.", "structure": {"cell": {"a": 5.311, "b": 9.178, "c": 5.392, "beta": 107.07}, "sites": [["Na", "2a", 0, 0, 0], ["Na", "2a", 0, 0.3155, 0], ["Li", "2a", 0, 0.642, 0], ["Li", "2b", 0, 0.172, 0.5], ["Co", "2b", 0, 0.837, 0.5], ["Te", "2b", 0, 0.5046, 0.5], ["O", "4c", 0.2029, 0.6569, 0.7219], ["O", "4c", 0.2207, 0.3515, 0.7011], ["O", "4c", 0.2359, 0.5063, 0.2854]], "relaxed_in": "r²SCAN+U (U = 2.3 eV on Co)", "starting_structure": "a calculated one from the Open Quantum Materials Database"}, "values": {"refractive_index_at_long_wavelengths": 1.79, "electronic_permittivity": 3.2, "refractive_index_at_589_nm": 1.82, "refractive_index_at_589_nm_by_polarisation": {"nearly perpendicular to the ab plane": 1.78, "at 3° from a": 1.83, "along b": 1.84}, "birefringence_at_long_wavelengths": 0.058, "birefringence_at_589_nm": 0.065, "abbe_number": 40, "onset_of_direct_absorption_at_1_per_μm_eV": 4.39, "onset_above_band_gap_eV": 0.79, "onset_of_direct_absorption_at_10_per_μm_eV": 5.26, "direct_absorption_at_589_nm_per_μm": 0, "efficiency_of_an_ideal_solar_cell_0.5_μm_thick_by_direct_absorption_percent": 0.0}, "ground_state": {"method": "r²SCAN+U", "program": "dft", "energy_above_hull_meV_per_atom": 1, "magnetic_order": "antiferromagnetic", "kind_of_order_is_decided_in_this_method": false}, "notes_on_the_results": {"notes": ["Every transition is moved up by 0.94 eV, which makes the least direct gap 3.63 eV, as in HSE06. The band gap in HSE06 is 3.60 eV, and without phonons nothing is absorbed between the two.", "The transition across r²SCAN+U's least direct gap is forbidden or nearly so: its Kane energy 2|p|²/m is under 0.01 eV. The first transition at that point whose mean Kane energy is 1 eV or more lies 1.41 eV higher.", "Direct absorption that is under 1 per μm, but can still matter in a thick piece, begins at the least direct gap of 3.63 eV.", "Some polarisation reaches 1 per μm at 4.30 eV, and at 5.09 eV all of them do, a spread of 0.79 eV. The first polarisation lies at 32° from a and the last at 8° from c, 76° apart. In between, the strongest absorption falls back to 1.8 per μm, at 4.71 eV.", "Up to 11 eV, the mean ε₂, smoothed by 0.1 eV, has peaks of 2.5 at 7.0 eV and 2.2 at 7.9 eV.", "The remaining notes are on the crystal's structure and ground state.", "The magnetic order is undecided, since the lowest states are too close to rank with confidence.", "The gap depends on the order: in r²SCAN+U and on the same k-points, another state, with a net moment of 3.0 μB per formula unit, has a gap that is 0.11 eV narrower."]}, "run_times": {"this_property": ["HSE06 single point with band energies (24 atoms, 32 k-points, bands at 5 k-points, spin-polarised): 3.8 min on 16 vCPUs (Intel Xeon).", "r²SCAN+U single point with independent-particle optics (24 atoms, 144 k-points, 36-point k-mesh for the optics, 164 bands, k·p interpolation between the k-points, spin-polarised): 84 s on 16 vCPUs (AMD EPYC).", "r²SCAN+U single point with independent-particle optics (24 atoms, 144 k-points, 1 k-point for the optics, 45 empty bands, spin-polarised): 2.9 min on 16 vCPUs (AMD EPYC).", "Together these used 2.2 vCPU-hours."]}}